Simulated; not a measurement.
{"formula": "Nb4CAs2", "space_group": "Pbam", "property": "plasma frequency and Fermi velocity", "method": {"name": "r²SCAN", "program": "The DFT code and BoltzTraP2 26.3.1", "known_error": "In our tests on 28 metals, its plasma frequencies missed the measured ones by 13% in the median and were mostly too high, most of all in the magnets Fe and FeSn, at 1.7 and 2.6 times the measured."}, "notes": ["BoltzTraP2 interpolated the bands from 432 irreducible k-points. The sums over the Fermi surface are at 300 K, without spin–orbit coupling. The plasma frequency is Drude's, unscreened. All electrons are taken to have one mean free path λ, which isn't calculated. Correlations that make electrons heavier are left out."], "structure": {"cell": {"a": 6.628, "b": 10.059, "c": 3.363}, "sites": [["Nb", "4g", 0.1234, 0.198, 0], ["Nb", "4h", 0.1945, 0.9322, 0.5], ["C", "2a", 0, 0, 0], ["As", "4h", 0.0778, 0.6521, 0.5]], "relaxed_in": "r²SCAN", "starting_structure": "a calculated one from the Alexandria database"}, "values": {"plasma_frequency_eV": 3.55, "rms_fermi_velocity_1e5_m_per_s": 4.22, "resistivity_times_mean_free_path_1e-16_ohm_m2": 18.6, "lowest_plasma_frequency_eV": 2.83, "highest_plasma_frequency_eV": 4.37, "resistivity_times_mean_free_path_along_best_axis_1e-16_ohm_m2": 13.9, "resistivity_times_mean_free_path_along_worst_axis_1e-16_ohm_m2": 23.4}, "ground_state": {"method": "r²SCAN", "program": "dft", "energy_above_hull_meV_per_atom": 59, "magnetic_order": "none"}, "notes_on_the_results": {"notes": ["The plasma frequency is 4.37 eV along b, 3.27 along a and 2.83 along c, with a root mean square of 3.55. On their own k-mesh, these sums have 0.43 states per eV and atom at the Fermi level.", "The resistivity times λ is 13.9 × 10⁻¹⁶ Ω m² along b, 21.2 along a and 23.4 along c, with a harmonic mean of 18.6."]}, "run_times": {"this_property": ["r²SCAN single point with band energies, 5 runs (14 atoms, 210 k-points): from 13 s (bands at 432 k-points) to 31 s (bands at 168 k-points) on 16 vCPUs, summing to 1.9 min.", "BoltzTraP2, band interpolation and Boltzmann transport, 3 runs (14 atoms, 6 bands): from 3 s (432 irreducible k-points) to 4 s (168 irreducible k-points) on 4 vCPUs (AMD EPYC), summing to 11 s.", "Together these used 32 vCPU-minutes."]}}